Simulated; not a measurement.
{"formula": "Ce2Co15Ga2", "space_group": "R-3m", "property": "plasma frequency and Fermi velocity", "method": {"name": "r²SCAN", "program": "The DFT code and BoltzTraP2 26.3.1", "known_error": "In our tests on 28 metals, its plasma frequencies missed the measured ones by 13% in the median and were mostly too high, most of all in the magnets Fe and FeSn, at 1.7 and 2.6 times the measured."}, "notes": ["BoltzTraP2 interpolated the bands from 672 irreducible k-points. The sums over the Fermi surface are at 300 K, without spin–orbit coupling. The plasma frequency is Drude's, unscreened. All electrons are taken to have one mean free path λ, which isn't calculated. Correlations that make electrons heavier are left out.", "These are the figures of the magnetic order that is given, and can change much with that order.", "Where Ce's 4f states lie at the Fermi level, their correlation can make the real velocity and plasma frequency far lower.", "The remaining notes are on the crystal's structure and ground state.", "r²SCAN leaves the 4f electron of trivalent Ce at the Fermi level, which can make an insulator a metal. A partly filled 4f shell has several states in r²SCAN, and a calculation can end in one that is up to 0.1 eV per atom above the lowest. r²SCAN puts the magnetic metals Cr, Fe and Co too low in energy beside many of their compounds, so one that has been made can seem unstable, most of all where that element is among its competing phases.", "r²SCAN can give a metal moments that are too large, or that the real one lacks, and can choose the wrong order."], "structure": {"cell": {"a": 8.357, "c": 12.283}, "sites": [["Ce", "6c", 0, 0, 0.3545], ["Co", "9d", 0.5, 0, 0.5], ["Co", "18f", 0.2847, 0, 0], ["Co", "18h", 0.1681, 0.8319, 0.1845], ["Ga", "6c", 0, 0, 0.1057]], "relaxed_in": "r²SCAN", "starting_structure": "a calculated one from the Materials Project"}, "values": {"plasma_frequency_eV": 2.79, "rms_fermi_velocity_1e5_m_per_s": 2.38, "resistivity_times_mean_free_path_1e-16_ohm_m2": 20.2, "lowest_plasma_frequency_eV": 2.59, "highest_plasma_frequency_eV": 3.16, "resistivity_times_mean_free_path_along_best_axis_1e-16_ohm_m2": 19.1, "resistivity_times_mean_free_path_along_worst_axis_1e-16_ohm_m2": 20.8, "spin_polarisation_of_current_percent": 65}, "ground_state": {"method": "r²SCAN", "program": "dft", "energy_above_hull_meV_per_atom": 94, "magnetic_order": "ferrimagnetic"}, "notes_on_the_results": {"notes": ["The plasma frequency is 2.59 eV in the ab plane and 3.16 along c, with a root mean square of 2.79.", "The resistivity times λ is 20.8 × 10⁻¹⁶ Ω m² in the ab plane and 19.1 along c, with a harmonic mean of 20.2.", "The mean plasma frequency is 2.53 eV for the majority spin and 1.17 eV for the minority spin, which add in squares. In these sums the two spins have 0.15 and 0.54 states per eV and atom, with root-mean-square velocities of 4.60 and 1.13 × 10⁵ m/s. With one relaxation time, the current's spin polarisation is 65%, in favour of the majority spin."]}, "run_times": {"this_property": ["r²SCAN single point with band energies, 13 runs (19 atoms, 400 k-points, spin-polarised): from 34 s (bands at 50 k-points) to 82 s (bands at 160 k-points) on 16 vCPUs (AMD EPYC), summing to 13 min.", "BoltzTraP2, band interpolation and Boltzmann transport, 4 runs (19 atoms, 25 bands): from 6 s (50 irreducible k-points) to 11 s (672 irreducible k-points) on 4 vCPUs (AMD EPYC), summing to 29 s.", "Together these used 3.6 vCPU-hours."]}}